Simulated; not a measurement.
{"kind": "the pinning of a ferroelectric domain wall by a point defect", "material": "HfO₂", "phase": "the polar orthorhombic phase (Pca2₁), with its long axis a, its polar and spacer layers of oxygen stacked along b, and its polar axis c. Its non-polar parent is taken as the cubic fluorite", "condition": "on its own relaxed lattice", "wall": "180° wall on (010), with the tetragonal pattern kept and the polar layers in register", "domains": "B is A under the operation (−a,b,−c) about a cation's site of the cubic fluorite. The tetragonal pattern is the oxygen columns' alternating shift along a.", "route": "As the wall moves, each oxygen stays within its own tetrahedron of cations.", "defect": "Sr in place of Hf paired with a vacancy of O, neutral", "site": "at (0, 0, 0) and (0.25, −0.25, −0.25) of the non-polar parent's cell. The oxygen's site has 3 cation neighbours in A and 3 in B", "method": "Plane-wave PAW DFT at 0 K, with no applied field and no zero-point energy, in our DFT code, whose builds are named with the runs below. The main method is r²SCAN+rVV10, on whose forces the structures were relaxed. The periodic cell has 216 sites and two walls, and is 45 Å long. Its vectors are held at the clean cell's, midway through a step. The defect repeats every 7.3 Å along the wall, one to 53 Å², and every energy is for that area. One wall was put at 4 places, 5.0 Å apart. At each, the defect began on its own site, wherever the switching had carried that, and its diffusion wasn't searched. Deep in a domain the defect lies 13.2 Å or more from either wall. Each time DFT relaxed it, the learned potential PET-MAD then relaxed 11 shaken copies, and DFT tried the lowest other forms that it found, and those from the wall's other places, if any. PET-MAD also relaxed up to 21 starts each time with one nearby oxygen moved by about 1 Å. DFT tried up to three low forms from those, and any like forms from the other places, short of a hop, which lowered none of the structures. Switching carries one part of the defect along, and a wall that leaves it behind wasn't calculated. A wall's stated distance leaves out any slide or lean of under a fifth of a step. At its lowest place, the host's moves and any empty site count from a clean cell whose wall lies only about there, which can shift them by 0.1 Å or more. A climbing elastic band joins each place to the next. It began on the clean wall's path, and on another too where PET-MAD found a lower one from other orders of the moving rows. The values in r²SCAN, PBEsol, LDA and HSE06 are single points on the main method's structures, stretched to each one's own lattice, which tend to agree better than separate relaxations would. At this wall the LDA can favour the form halfway through a step, where it usually has no point. So its barriers, which count from a band's ends, can lie far under its highest climbs, as they did by 21 to 69% in three alloys that are rich in Zr. Our DFT code's energies are on a shifted 2×2×1 k-mesh, at a cutoff of 540 eV (510 in HSE06). Its search for lower electronic states was on for each of those points, which were closed shells, without spin.", "numerical_checks": "For 55 cases in AlN, GaN and ZnO, a cell of 1.5 or 2 times the area, with longer columns, changed 54 bindings by 0.012 eV on average (7% of their mean size, and 0.15 eV at most, though some under 0.04 eV rose by half or more), and one by 0.22 eV, or 46% (GaN's N vacancy with a charge of +3, which took another form in the wider cell). But the barrier through the defect, less the clean wall's, fell in 46 of the 47 that have one, on average by about 100% of its mean size, and in nine enough to change its sign. For three defects in PbTiO₃, at 2.25 times the area, those two changes were 27% and 87%. For six at HfO₂'s Pbca wall, at twice the area, they were 7% and 104%, and for a charged vacancy the second changed sign. At another of HfO₂'s (010) walls three bindings fell by 8 to 38%, most for a charged vacancy that had held the wall partway through a step. So barriers, and such bindings, hold only for the cell that is named. Other walls of fluorites, and the niobates, hadn't been compared so. In 16 cases VASP's bindings on the same structures differed by 4% on average. Three times as many shaken copies changed none of 15 defects in AlN, HfO₂ and PbTiO₃ by over 1 meV, but shakes can miss a lower form altogether. Only fluorites can have had such starts, and the method says if they did. ", "lab_check": "No measured wall energy, barrier or binding energy was found for HfO₂ or ZrO₂, so these values are unchecked. Of the first twelve 180° walls calculated in Hf₀.₅Zr₀.₅O₂, the main method's lowest is the one that is locally Pbca, which is the one that has been imaged (PMC8814215). That is a weak test, since earlier calculations agree. A preprint's line scans find more La at two of HfO₂'s walls than in the domains (arXiv:2603.15041), and our mark, set beforehand, was that La paired with a vacancy binds by over 0.05 eV at more than half of the walls. It does so at four of the six that were calculated, one of them by only 0.07 eV, and the other two give no binding, since the vacancy hops. That too is weak, as it tests only a sign, and our rule for telling a hop was settled after those runs.", "doubts": ["Some of these results are doubtful; see the notes after them."], "frame": "The wall lies in the xy plane, with the domain A above it and B below, and a step moves it upwards, so that B grows. From the non-polar parent, A's cations are shifted against its anions towards +x, and B's towards −x, and at a 90° wall both towards +z as well. A row is a line of atoms along x.", "energy_deep_in_B_less_that_deep_in_A_eV": {"r²SCAN+rVV10": -0.428, "r²SCAN": -0.396, "PBEsol": -0.354, "LDA": -0.369, "HSE06": -0.307}, "clean_wall's_barrier_eV": {"r²SCAN+rVV10": 0.264, "r²SCAN": 0.282, "PBEsol": 0.234, "LDA": 0.191, "HSE06": 0.254}, "as_the_wall_passes": {"states": ["defect deep in A", "wall 2.2 Å below the pair's middle, after a hop", "top of band 1", "wall 6.9 Å above the pair's middle", "defect deep in B"], "energies_eV": {"r²SCAN+rVV10": [0.0, -2.002, -0.435, -0.475, -0.428], "r²SCAN": [0.0, -1.86, -0.397, -0.441, -0.396], "PBEsol": [0.0, -1.848, -0.369, -0.4, -0.354], "LDA": [0.0, -2.048, -0.412, -0.422, -0.369], "HSE06": [0.0, -1.828, -0.336, -0.355, -0.307]}}, "in_r²SCAN+rVV10": {"clean_wall_energy_mJ_per_m2": 420, "single_domain": {"lattice_Å": {"a": 5.231, "b": 5.018, "c": 5.043}, "change_of_polarisation_as_the_wall_passes_by_Berry_phases_µC_per_cm2": 108.0}, "deep_in_A": {"Sr in place of Hf": {"distances_to_the_nearest_counter_ions_Å": [2.31, 2.32, 2.36, 2.4, 2.4, 2.48, 2.66, 3.62], "Bader_charge": 1.59}, "a vacancy of O": {"distances_of_the_nearest_counter_ions_from_the_empty_site_Å": [2.0, 2.26, 2.43, 3.3]}, "from_the_first_part_to_the_second_Å": [-1.75, 0.52, -0.83], "furthest_move_of_a_host_atom": "O, by 0.60 Å"}, "deep_in_B": {"Sr in place of Hf": {"distances_to_the_nearest_counter_ions_Å": [2.3, 2.39, 2.4, 2.44, 2.47, 2.52, 2.86, 3.22], "Bader_charge": 1.58}, "a vacancy of O": {"distances_of_the_nearest_counter_ions_from_the_empty_site_Å": [1.81, 2.32, 2.33, 3.32]}, "from_the_first_part_to_the_second_Å": [-0.67, 0.72, -1.52], "furthest_move_of_a_host_atom": "O, by 0.36 Å"}, "at_the_lowest_of_the_wall's_places": {"note": "The defect has left its named site here."}}, "from_the_last_filled_level_to_the_first_empty_one_on_the_k-mesh_deep_in_A_deep_in_B_and_at_the_lowest_place_eV": {"r²SCAN+rVV10": [4.12, 3.7, 4.5], "HSE06": [5.22, 4.76, 5.66], "with_the_walls_and_no_defect": {"r²SCAN+rVV10": 4.94, "HSE06": 6.09}}, "structure_in_r²SCAN+rVV10": {"about": "The atoms within 3.9 Å of the first-named part of the defect at the lowest of the wall's places, in Å from it. It has hopped there, and a vacancy's centre is still its old site.", "atoms": ["Sr 0.000 0.000 0.000", "O -1.392 -1.352 1.309", "O 1.339 1.298 1.577", "O 1.244 -1.597 1.383", "O 1.275 1.639 -1.325", "O -1.352 1.399 1.536", "O -1.476 1.461 -1.391", "O 1.929 -1.193 -1.124", "O -1.526 -1.585 -1.299", "Hf 2.379 0.135 -2.501", "Hf 2.449 -0.220 2.521", "Hf 2.557 2.448 0.215", "Hf -2.551 -0.187 2.541", "Hf -2.616 2.476 0.202", "Hf -0.108 -2.509 2.596", "Hf -0.045 2.508 -2.623", "Hf -2.748 0.009 -2.442", "Hf -0.211 -2.704 -2.484", "Hf -0.033 2.700 2.496", "Hf 2.428 -2.755 0.202", "O 0.659 -0.712 3.558", "Hf -2.486 -2.783 0.215"]}, "notes_on_the_results": {"doubts": ["In 1 of the 5 states, which are marked below, an atom has entered the vacancy's cage of counter-ions or gone over halfway to its site, or lies over 1.8 Å off the clean wall's path. Their energies include that hop, so no binding, barrier or difference between the domains is given that would rest on them.", "Deep in A the search also found a form that is 0.45 eV lower in r²SCAN+rVV10. It isn't counted, since an atom had hopped or too much of the host had moved, so the form that is counted is only metastable.", "At 2 of its places the flat wall was no minimum, and all or part of it moved with no barrier."]}, "run_times": ["r²SCAN+rVV10 relaxation of the unit cell in our DFT code, with starts or steps proposed by the learned potential PET-MAD, and its Berry phases (12 atoms): 73 s on 8 vCPUs (AMD EPYC).", "r²SCAN+rVV10 relaxations and elastic bands of a clean wall in our DFT code, with starts or steps proposed by the learned potential PET-MAD (108 atoms): 2,751 s on 8 vCPUs (AMD EPYC).", "r²SCAN+rVV10 single points in our DFT code, with a search for lower electronic states (108 atoms): 905 s on 8 vCPUs (AMD EPYC).", "r²SCAN+rVV10 relaxations and elastic bands of the clean wall in the defect's cell, in our DFT code, with starts or steps proposed by the learned potential PET-MAD (216 atoms): 2,625 s on 32 vCPUs (AMD EPYC).", "r²SCAN+rVV10 relaxations of the defect with the wall at one place, in our DFT code, with starts or steps proposed by the learned potential PET-MAD, 6 runs (215 atoms): 347 to 2,465 s each on 16 vCPUs (AMD EPYC, Intel Xeon).", "r²SCAN+rVV10 relaxations in our DFT code, where the defect's forms at the wall's places differed, from each other's (215 atoms): 2,915 s on 16 vCPUs (AMD EPYC).", "a search by the learned potential PET-MAD for forms of the defect with one anion moved far, and r²SCAN+rVV10 relaxations in our DFT code of any low ones, 6 runs (215 atoms): 206 to 834 s each on 16 vCPUs (AMD EPYC, Intel Xeon).", "r²SCAN+rVV10 elastic bands of one step of the wall, in our DFT code, with starts or steps proposed by the learned potential PET-MAD (215 atoms): 5,542 s on 16 vCPUs (AMD EPYC).", "r²SCAN+rVV10 single points in our DFT code, with a search for lower electronic states, 2 runs (215 to 216 atoms): 1,195 to 1,724 s each on 16 vCPUs (AMD EPYC).", "r²SCAN relaxation of the unit cell in our DFT code, with starts or steps proposed by the learned potential PET-MAD, and its Berry phases (12 atoms): 61 s on 8 vCPUs (AMD EPYC).", "r²SCAN single points in our DFT code, with a search for lower electronic states, 2 runs (215 to 216 atoms): 1,281 to 2,098 s each on 16 vCPUs (AMD EPYC).", "PBEsol relaxation of the unit cell in our DFT code, with starts or steps proposed by the learned potential PET-MAD, and its Berry phases (12 atoms): 63 s on 8 vCPUs (AMD EPYC).", "PBEsol single points in our DFT code, with a search for lower electronic states, 2 runs (215 to 216 atoms): 302 to 438 s each on 16 vCPUs (AMD EPYC).", "LDA relaxation of the unit cell in our DFT code, with starts or steps proposed by the learned potential PET-MAD, and its Berry phases (12 atoms): 55 s on 8 vCPUs (AMD EPYC).", "LDA single points in our DFT code, with a search for lower electronic states, 2 runs (215 to 216 atoms): 310 to 561 s each on 16 vCPUs (AMD EPYC).", "HSE06 relaxation of the unit cell in our DFT code, with starts or steps proposed by the learned potential PET-MAD (12 atoms): 63 s on 8 vCPUs (AMD EPYC).", "HSE06 single points in our DFT code, with a search for lower electronic states (216 atoms): 168 s on one H200.", "HSE06 single points in our DFT code, with a search for lower electronic states (215 atoms): 178 s on one H100."]}